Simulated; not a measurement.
{"formula": "Sr3Ru2O7", "space_group": "Ccce", "property": "phonon-limited electrical resistivity", "method": {"name": "An attempt at harmonic phonons and their coupling to each spin's electrons by linear response in PBEsol, without spin–orbit coupling", "program": "dft", "known_error": "It leaves out magnons and disorder of the spins, and in our tests it gave 0.24 to 0.79 times the measured resistivities of seven magnets that are ordered at 300 K, and Fe's current a polarisation of 21%, against 77% measured in a film (arXiv:2412.20531)."}, "notes": ["It's in PBEsol since we don't run r²SCAN's linear response on magnets.", "The remaining notes are on the crystal's structure and ground state.", "Without a U, r²SCAN can turn an insulating oxide or halide with moments into a metal.", "r²SCAN can give a metal moments that are too large, or that the real one lacks, and can choose the wrong order."], "caution": "The crystal's structure or ground state is in some doubt; see the notes after the results.", "structure": {"origin_choice": 2, "cell": {"a": 5.531, "b": 20.583, "c": 5.532}, "sites": [["Sr", "4a", 0, 0.25, 0.25], ["Sr", "8f", 0, 0.0644, 0.25], ["Ru", "8f", 0, 0.6531, 0.25], ["O", "4b", 0, 0.25, 0.75], ["O", "8f", 0, 0.5555, 0.25], ["O", "16i", 0.2144, 0.154, 0.0358]], "relaxed_in": "r²SCAN", "starting_structure": "a calculated one from the Materials Project"}, "values": {"resistivity_300K_microohm_cm": null}, "ground_state": {"method": "r²SCAN", "program": "dft", "energy_above_hull_meV_per_atom": 0, "magnetic_order": "ferromagnetic", "kind_of_order_is_decided_in_this_method": false}, "notes_on_the_results": {"notes": ["No value is given. Its phonons are real at the calculated wavevectors but come out imaginary between them, which can be a sign of a nearly unstable crystal, or only of interpolating a magnet's phonons. One such is 2.1i meV, at q = (0, 1, 0) in the reciprocal axes of the cell that is given, which may be a real instability or the interpolation's fault. There were 2 runs, in which the phonons' mesh, the k-points and the Fermi surface's mesh stood for supercells of the following widths. At 13, 39 and 105 Å, some phonons came out imaginary between the calculated wavevectors. At 16, 33 and 99 Å, the same happened. No larger mesh was tried, by our limits on a calculation's memory and time. For the linear response, the crystal was first relaxed again in PBEsol, where its volume is 2.0% smaller. The moments within its atoms' spheres are 9% below the ground state's, and its net moment is 3.78 μB per formula unit, against the ground state's 4.00.", "The remaining notes are on the crystal's structure and ground state.", "The magnetic order is undecided, since the lowest states are too close to rank with confidence.", "The ground state leaves out spin–orbit coupling, which is strong on Ru, and can change or remove the moments, and with them the order and any gap."]}, "run_times": {"this_property": ["PBEsol single point (24 atoms, 36 k-points, spin-polarised): 29 s on 4 vCPUs (Intel Xeon).", "PBEsol single point (24 atoms, 270 k-points, spin-polarised): 17 s on 16 vCPUs (AMD EPYC).", "PBEsol relaxation (24 atoms, 189 k-points, spin-polarised, 7 steps): 41 s on 16 vCPUs (Intel Xeon).", "PBEsol DFPT electron–phonon coupling with its ground state and Boltzmann resistivity, stopped early after an imaginary phonon, 2 runs (24 atoms, spin-polarised): 2.6 h (120 k-points, 15-point q-mesh) and 6.1 h (243 k-points, 9-point q-mesh) on 60 vCPUs (Intel Xeon).", "Together these used 527 vCPU-hours."]}}